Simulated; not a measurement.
{"formula": "La2Ni4InAs3", "space_group": "P-4m2", "property": "plasma frequency and Fermi velocity", "method": {"name": "r²SCAN", "program": "The DFT code and BoltzTraP2 26.3.1", "known_error": "In our tests on 28 metals, its plasma frequencies missed the measured ones by 13% in the median and were mostly too high, most of all in the magnets Fe and FeSn, at 1.7 and 2.6 times the measured."}, "notes": ["BoltzTraP2 interpolated the bands from 720 irreducible k-points. The sums over the Fermi surface are at 300 K, without spin–orbit coupling. The plasma frequency is Drude's, unscreened. All electrons are taken to have one mean free path λ, which isn't calculated. Correlations that make electrons heavier are left out."], "structure": {"cell": {"a": 4.206, "c": 9.997}, "sites": [["La", "2g", 0, 0.5, 0.2336], ["Ni", "1a", 0, 0, 0], ["Ni", "1b", 0.5, 0.5, 0], ["Ni", "2g", 0, 0.5, 0.6402], ["In", "1c", 0.5, 0.5, 0.5], ["As", "1d", 0, 0, 0.5], ["As", "2g", 0, 0.5, 0.8765]], "relaxed_in": "r²SCAN", "starting_structure": "a calculated one from the Alexandria database"}, "values": {"plasma_frequency_eV": 3.74, "rms_fermi_velocity_1e5_m_per_s": 4.45, "resistivity_times_mean_free_path_1e-16_ohm_m2": 16.6, "lowest_plasma_frequency_eV": 3.11, "highest_plasma_frequency_eV": 4.02, "resistivity_times_mean_free_path_along_best_axis_1e-16_ohm_m2": 14.3, "resistivity_times_mean_free_path_along_worst_axis_1e-16_ohm_m2": 24.4}, "ground_state": {"method": "r²SCAN", "program": "dft", "energy_above_hull_meV_per_atom": 77, "magnetic_order": "none"}, "notes_on_the_results": {"notes": ["The plasma frequency is 4.02 eV in the ab plane and 3.11 along c, with a root mean square of 3.74. On their own k-mesh, these sums have 0.48 states per eV and atom at the Fermi level.", "The resistivity times λ is 14.3 × 10⁻¹⁶ Ω m² in the ab plane and 24.4 along c, with a harmonic mean of 16.6."]}, "run_times": {"this_property": ["r²SCAN single point with band energies (10 atoms, 256 k-points, bands at 50 k-points): 29 s on 4 vCPUs (AMD EPYC).", "r²SCAN single point with band energies, 6 runs (10 atoms, 256 k-points): from 14 s (bands at 126 k-points) to 33 s (bands at 320 k-points) on 16 vCPUs (AMD EPYC), summing to 2.6 min.", "BoltzTraP2, band interpolation and Boltzmann transport, 4 runs (10 atoms, 6 bands): from 3 s (288 irreducible k-points) to 6 s (720 irreducible k-points) on 4 vCPUs (AMD EPYC), summing to 17 s.", "Together these used 45 vCPU-minutes."]}}